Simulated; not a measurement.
{"formula": "In8SbAs7", "space_group": "F-43m", "property": "lattice thermal conductivity", "of": {"temperature_K": 600}, "method": {"name": "the phonons' Boltzmann equation with three-phonon, four-phonon and isotope scattering but none by electrons, and wave-like tunnelling between branches, on forces from r²SCAN+rVV10", "program": "The DFT code, phono3py 4.13 and FourPhonon 1.3, with our own scripts for the force constants", "known_error": "In our test of r²SCAN near 300 K on 44 crystals that are bonded in three dimensions, it lay typically 13% above single crystals' measured values and 50% above polycrystals', and one in ten was off by a factor of 2. None of those was a metal or a magnet, or held hydrogen."}, "notes": ["The conductivity is the ordered model's. Scattering by disorder is left out, so the disordered alloy's may be several times lower, above all where it mixes unlike masses.", "The conductivity is a mean over directions, for the perfect lattice as it is at 0 K, whether or not that survives to this temperature.", "The force constants were fitted to the forces in 54 randomly displaced supercells, without the long-range forces of Born charges, which need a gap.", "The strongest bonds set the cubic forces' share, which says little of a loosely held atom.", "The carriers' medians are weighted by the heat that each mode carries, and that of the free path needn't be the product of the other two. These medians follow whichever modes still carry the heat, so more scattering can raise them.", "Branches are counted from the lowest at each wavevector.", "The phonons' mesh has 343 wavevectors, and a listed mode's share of the heat is that of all its equivalent wavevectors together. The modes nearest Γ also stand for the longer waves that the mesh misses, so their shares, and those of the lowest frequencies, depend on the mesh. The four-phonon rates are sampled at random, so the lifetime and share of a mode that is scattered mostly that way can be far off.", "Tunnelling between branches is in the conductivity, and is left out of the shares of the heat and of the medians. Tunnelling isn't calculated again for any figure in grains, with one isotope or without four-phonon scattering.", "The grains' walls are taken to scatter every phonon.", "This cell is nearly made up of copies of a smaller one, whose branches it folds together, so tunnelling's share isn't settled. In our test, on structures that a learned potential relaxed and with its forces, practically pure MgO, Si and AlN in cells of 16 to 64 atoms got 11 to 25% less conductivity than in their own cells, and up to 22% of it counted as tunnelling, against under 1%.", "The heat capacity and the diffusivity too are the vibrations' alone.", "The supercells' electrons are smeared by 0.2 eV, which weakens any anomaly that comes from the Fermi surface.", "Wavevectors q are in the reciprocal axes of the conventional cell.", "The values leave out spin–orbit coupling."], "caution": "The crystal's structure or ground state is in some doubt; see the notes after the results.", "structure": {"cell": {"a": 12.278}, "sites": [["In", "16e", 0.1295, 0.1295, 0.1295], ["In", "16e", 0.6247, 0.6247, 0.6247], ["Sb", "4a", 0, 0, 0], ["As", "4b", 0.5, 0.5, 0.5], ["As", "24g", 0.5005, 0.25, 0.25]], "relaxed_in": "r²SCAN+rVV10", "starting_structure": "an ordered model of a disordered alloy, made by putting other elements into a structure from the Materials Project or the Crystallography Open Database and relaxing it with the learned potential PET-OMat"}, "values": {"conductivity_W_per_m_K": 6.5, "isotopically_pure_conductivity_W_per_m_K": 6.6, "conductivity_in_100_nm_grains_W_per_m_K": 3.2, "lattice_thermal_diffusivity_mm2_per_s": 4.6, "isochoric_heat_capacity_MJ_per_m3_K": 1.41, "heat_carriers": {"median_free_path_nm": 150, "median_speed_km_per_s": 2.2, "median_lifetime_ps": 82, "percent_of_heat_capacity_that_carries_half_the_heat": 0.7}, "frequency_below_which_heat_is_carried_cm-1": {"50%": 29, "90%": 76}, "percent_of_heat_by_frequency_cm-1": {"0 to 20": 17, "20 to 40": 49, "40 to 60": 18, "60 to 80": 7, "80 to 100": 4, "100 to 120": 2, "over 120": 3}, "percent_of_heat_by_branch": {"1": 23, "2": 23, "3": 23, "4": 3, "5": 1, "6": 2, "7 to 48": 26}, "modes_that_carry_the_most_heat": [{"branch": 3, "at": "q = (1/7, 1/7, 1/7)", "equivalent_wavevectors": 8, "frequency_cm-1": 29, "speed_km_per_s": 4.2, "lifetime_ps": 120, "percent_of_heat": 12.7}, {"branch": 3, "at": "q = (2/7, 0, 0)", "equivalent_wavevectors": 6, "frequency_cm-1": 29, "speed_km_per_s": 3.8, "lifetime_ps": 140, "percent_of_heat": 8.5}, {"branch": 1, "at": "q = (3/7, 1/7, 1/7)", "equivalent_wavevectors": 24, "frequency_cm-1": 26, "speed_km_per_s": 2.1, "lifetime_ps": 89, "percent_of_heat": 5.3}, {"branch": 2, "at": "q = (2/7, 0, 0)", "equivalent_wavevectors": 6, "frequency_cm-1": 19, "speed_km_per_s": 2.2, "lifetime_ps": 180, "percent_of_heat": 3.8}, {"branch": 1, "at": "q = (2/7, 0, 0)", "equivalent_wavevectors": 6, "frequency_cm-1": 19, "speed_km_per_s": 2.2, "lifetime_ps": 180, "percent_of_heat": 3.8}, {"branch": 2, "at": "q = (2/7, 2/7, 0)", "equivalent_wavevectors": 12, "frequency_cm-1": 27, "speed_km_per_s": 2.3, "lifetime_ps": 100, "percent_of_heat": 3.7}, {"branch": 2, "at": "q = (1/7, 1/7, 1/7)", "equivalent_wavevectors": 8, "frequency_cm-1": 13, "speed_km_per_s": 1.8, "lifetime_ps": 180, "percent_of_heat": 3.7}, {"branch": 1, "at": "q = (1/7, 1/7, 1/7)", "equivalent_wavevectors": 8, "frequency_cm-1": 13, "speed_km_per_s": 1.8, "lifetime_ps": 180, "percent_of_heat": 3.7}], "heat_capacity_weighted_anharmonic_linewidth_percent_of_frequency": 2.4, "cubic_forces_at_classical_thermal_displacements_percent_of_harmonic": 25, "four_phonon_percent_of_heat_carrying_phonons_scattering": 31, "tunnelling_percent_of_conductivity": null}, "ground_state": {"method": "r²SCAN+rVV10", "program": "dft", "energy_above_hull_meV_per_atom": 12, "magnetic_order": "none"}, "notes_on_the_results": {"notes": ["In r²SCAN+rVV10 the crystal has no gap, or one of under 0.1 eV. Heat that electrons carry, which is most of a good metal's, is left out, and so is their scattering of phonons. In our test, InAs, InSb and black phosphorus, whose calculated gaps are under 0.1 eV, came within 13% of their measured conductivities. Cu, TiC and θ-TaN came within 15% of the lattice's part in published calculations that have that scattering, but W was 4 times as high. Al was about 2 to 3.5 times as high as published even without it. TiN, HfN, TaC and NbC, which were checked for their high values, were 4 to 9 times as high as published lattice parts.", "The conductivity would be 51% higher without four-phonon scattering, and unchanged in the relaxation-time approximation.", "Our own correction for the longest sound waves, which phono3py's mesh samples poorly, gives 16% of the conductivity.", "A separate calculation of its harmonic spectrum, by frozen waves, found no imaginary mode at its own wavevectors.", "The remaining notes are on the crystal's structure and ground state.", "The ground state's bands, in r²SCAN+rVV10, touch or overlap only slightly, and that functional can close a real gap."]}, "run_times": {"this_property": ["Drawing of randomly displaced supercells: 1 s on 4 vCPUs (AMD EPYC).", "r²SCAN+rVV10 single point, 58 runs: from 17 s (48 atoms, 12 k-points) to 95 s (80 atoms, 12 k-points) on 16 vCPUs, summing to 45 min.", "phono3py and FourPhonon, phonon Boltzmann transport with three-phonon scattering and randomly sampled four-phonon processes, after a fit of force constants to given forces (16 atoms, 343 three-phonon q-points): 48 s on 16 vCPUs (Intel Xeon).", "Together these used 12 vCPU-hours."]}}